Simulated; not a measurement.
{"formula": "La4Co3RuSi4", "space_group": "P-4m2", "property": "plasma frequency and Fermi velocity", "method": {"name": "r²SCAN", "program": "The DFT code and BoltzTraP2 26.3.1", "known_error": "In our tests on 28 metals, its plasma frequencies missed the measured ones by 13% in the median and were mostly too high, most of all in the magnets Fe and FeSn, at 1.7 and 2.6 times the measured."}, "notes": ["BoltzTraP2 interpolated the bands from 540 irreducible k-points. The sums over the Fermi surface are at 300 K, without spin–orbit coupling, averaged over magnetic domains. The plasma frequency is Drude's, unscreened. All electrons are taken to have one mean free path λ, which isn't calculated. Correlations that make electrons heavier are left out.", "These are the figures of the magnetic order that is given, and can change much with that order.", "The remaining notes are on the crystal's structure and ground state.", "r²SCAN puts the magnetic metals Cr, Fe and Co too low in energy beside many of their compounds, so one that has been made can seem unstable, most of all where that element is among its competing phases.", "r²SCAN can give a metal moments that are too large, or that the real one lacks, and can choose the wrong order."], "caution": "The crystal's structure or ground state is in some doubt; see the notes after the results.", "structure": {"cell": {"a": 4.077, "c": 14.815}, "sites": [["La", "2g", 0, 0.5, 0.1511], ["La", "2g", 0, 0.5, 0.6561], ["Co", "1a", 0, 0, 0], ["Co", "1b", 0.5, 0.5, 0], ["Co", "1c", 0.5, 0.5, 0.5], ["Ru", "1d", 0, 0, 0.5], ["Si", "2g", 0, 0.5, 0.4189], ["Si", "2g", 0, 0.5, 0.9224]], "relaxed_in": "r²SCAN", "starting_structure": "a calculated one, made by putting other elements into a structure from the Materials Project or the Crystallography Open Database and relaxing it with the learned potential PET-OMat"}, "values": {"plasma_frequency_eV": 1.94, "rms_fermi_velocity_1e5_m_per_s": 2.97, "resistivity_times_mean_free_path_1e-16_ohm_m2": 42.0, "lowest_plasma_frequency_eV": 1.6, "highest_plasma_frequency_eV": 2.09, "resistivity_times_mean_free_path_along_best_axis_1e-16_ohm_m2": 35.3, "resistivity_times_mean_free_path_along_worst_axis_1e-16_ohm_m2": 67.6}, "ground_state": {"method": "r²SCAN", "program": "dft", "energy_above_hull_meV_per_atom": 6, "magnetic_order": "antiferromagnetic", "kind_of_order_is_decided_in_this_method": false}, "notes_on_the_results": {"notes": ["The plasma frequency is 2.09 eV in the ab plane and 1.60 along c, with a root mean square of 1.94. On their own k-mesh, these sums have 0.34 states per eV and atom at the Fermi level.", "The resistivity times λ is 35.3 × 10⁻¹⁶ Ω m² in the ab plane and 67.6 along c, with a harmonic mean of 42.0.", "The remaining notes are on the crystal's structure and ground state.", "The magnetic order is undecided, since the lowest states are too close to rank with confidence.", "In its magnetic order, a distortion strains the crystal by up to 0.4%, which is averaged out in the structure that is given."]}, "run_times": {"this_property": ["r²SCAN single point with band energies, 8 runs (24 atoms, 196 k-points, spin-polarised): from 92 s (bands at 40 k-points) to 7.9 min (bands at 320 k-points) on 16 vCPUs (AMD EPYC), summing to 38 min.", "BoltzTraP2, band interpolation and Boltzmann transport, 4 runs (24 atoms, 22 bands): from 3 s (40 irreducible k-points) to 5 s (540 irreducible k-points) on 4 vCPUs (AMD EPYC), summing to 16 s.", "Together these used 10 vCPU-hours."]}}